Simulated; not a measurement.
{"formula": "RbOs2O6", "space_group": "Fd-3m", "property": "relaxed structure and ground state", "method": {"name": "revPBE", "program": "dft", "in_general": "The crystal is relaxed with density functional theory in a plane-wave PAW code, using revPBE, a GGA functional, with spin. DFT starts from a learned potential's guess (PET-MAD or PET-OMat) where that lies near the starting structure, and from the starting structure too where the guess goes far. A few collinear magnetic orders are tried wherever a moment survives, and the relaxation keeps the starting symmetry unless such an order lowers it. All this is at 0 K, for perfectly ordered crystals, without zero-point energy, spin–orbit coupling, a Hubbard U or long-range dispersion forces."}, "structure": {"origin_choice": 2, "cell": {"a": 10.265}, "sites": [["Rb", "8a", 0.125, 0.125, 0.125], ["Os", "16d", 0.5, 0.5, 0.5], ["O", "48f", 0.4358, 0.125, 0.125]], "relaxed_in": "revPBE", "starting_structure": "a measured one from the Crystallography Open Database", "before_relaxation": {"space_group": "Fd-3m", "origin_choice": 2, "cell": {"a": 10.114}, "sites": [["Rb", "8a", 0.125, 0.125, 0.125], ["Os", "16d", 0.5, 0.5, 0.5], ["O", "48f", 0.4332, 0.125, 0.125]]}}, "values": {"volume_Å3_per_atom": 15.02, "density_g_per_cm3": 6.9, "formation_energy_eV_per_atom": -1.089, "band_gap_eV": 0.0, "magnetic_order": "none"}, "measured": ["Measured at 300 K: a = 10.114 Å (Galati et al., Journal of Materials Chemistry, 2006; COD 7202515). The relaxed volume is 4.5% larger. In the measured cell, the relaxed fractional coordinates put every atom within 0.03 Å of its measured place."], "notes_on_the_results": {"notes": ["Relaxed RbOs₂O₆: space group Fd-3m, 18 atoms in the primitive cell, 15.02 Å³ per atom, 6.90 g/cm³", "Neighbours: Rb has 18 O (6 at 3.19 and 12 at 3.68 Å). Os has 6 O at 1.93 Å [OsO₆ octahedron]. O has 2 Os at 1.93 Å (140° apart) and 3 Rb (1 at 3.19 and 2 at 3.68 Å). The shortest Os–Os distance is 3.63 Å.", "Formation energy: −1.089 eV per atom, from bcc Rb (space group Im-3m), hcp Os (space group P6_3/mmc) and O₂ molecules.", "Magnetism: no moments. No lower state came from starting with parallel or opposed spins.", "Band gap (revPBE): none, so it is a metal. The density of states at the Fermi level, averaged over about 0.1 eV, is 0.31 per eV per atom."]}, "run_times": {"this_calculation": ["revPBE single point, 9 runs: from 11 s (18 atoms, 4×4×4 k-mesh, spin-polarised, light settings) to 1.9 min (36 atoms, 32 k-points, spin-polarised, light settings) on 4 vCPUs (Intel Xeon), summing to 7.4 min.", "revPBE relaxation (18 atoms, 6×6×6 k-mesh, 5 steps): 40 s on 4 vCPUs (Intel Xeon).", "revPBE single point with band energies (18 atoms, 6×6×6 k-mesh, bands at 47 k-points): 36 s on 4 vCPUs (Intel Xeon).", "Together these used 35 vCPU-minutes."]}}